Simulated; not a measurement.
{"formula": "Sr3SnN", "space_group": "P-1", "property": "Bader charges", "method": {"name": "r²SCAN+rVV10, with Bader's analysis of the density", "program": "our DFT code", "known_error": "In our tests on over 100 crystals, our DFT code's and VASP's mean charges of an element differed by 0.01 e in the median, and by about 0.3 e at most, in perchlorates, where our DFT code's match a calculation with all the electrons."}, "notes": ["A Bader charge is not an oxidation state: in a salt it's usually smaller, and in an alloy it also counts how the atoms share the space.", "Our own script averages the atoms' charges, and gives any maximum of the density on a bond between two like atoms of a non-metal or metalloid to those atoms.", "The values leave out spin–orbit coupling."], "caution": "The crystal's structure or ground state is in some doubt; see the notes after the results.", "structure": {"cell": {"a": 5.871, "b": 6.95, "c": 7.594, "alpha": 90.5, "beta": 87.55, "gamma": 73.93}, "sites": [["Sr", "2i", 0.1295, 0.4142, 0.3059], ["Sr", "2i", 0.2216, 0.167, 0.8707], ["Sr", "2i", 0.2814, 0.8559, 0.4526], ["Sn", "2i", 0.3301, 0.6714, 0.9211], ["N", "2i", 0.1145, 0.2101, 0.5634]], "relaxed_in": "r²SCAN+rVV10", "starting_structure": "a calculated one from the Alexandria database"}, "values": {"mean_charges_e": {"Sr": 1.3, "Sn": -1.9, "N": -2.01}, "mean_basin_volumes_Å3": {"Sr": 22.4, "Sn": 57.4, "N": 24.0}}, "ground_state": {"method": "r²SCAN+rVV10", "program": "our DFT code", "energy_above_hull_meV_per_atom": 87, "magnetic_order": "none"}, "notes_on_the_results": {"notes": ["The remaining notes are on the crystal's structure and ground state.", "Another structure of this formula, one from OQMD in space group Pm-3m, lies 76 meV per atom below the crystal.", "At its size, the gap in r²SCAN+rVV10 is typically 20 to 40% too narrow, by our tests, and can be under half the real one."]}, "run_times": {"this_property": ["Our DFT code, r²SCAN+rVV10 single point with Bader charges (10 atoms, 144 k-points): 13 s on 16 vCPUs (Intel Xeon)."]}}